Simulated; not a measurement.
{"formula": "Cu2ZnGeSe4", "space_group": "I-4", "property": "surface energy and band edges", "of": {"face": "(1 1 2)", "terminations": ["4 Se, with Cu2ZnGe at 0.81 Å beneath it as cut", "Cu2ZnGe, with 4 Se at 0.81 Å beneath it as cut"]}, "method": {"name": "r²SCAN on a slab", "program": "dft"}, "notes": ["The cut breaks 3.7 Cu–Se (2.39 to 2.42 Å), 1.9 Ge–Se (2.41 Å) and 1.9 Zn–Se (2.45 Å) bonds per nm², for the two new faces together.", "The slab's two sides differ, so its energy and stress are their means, and any pair of numbers is in the order of the terminations.", "The slab is bare and stoichiometric. A learned potential (PET-OMat) chose its cut.", "The remaining notes are on the crystal's structure and ground state.", "r²SCAN puts Cu's and Ag's filled d levels too high, so such a compound's gap is typically 0.6 to 1.1 eV too narrow, and can close."], "caution": "Some of these results are doubtful; see the notes after them.", "structure": {"cell": {"a": 5.599, "c": 11.109}, "sites": [["Cu", "2a", 0, 0, 0], ["Cu", "2c", 0, 0.5, 0.25], ["Zn", "2b", 0, 0, 0.5], ["Ge", "2d", 0, 0.5, 0.75], ["Se", "8g", 0.2462, 0.2452, 0.1256]], "relaxed_in": "r²SCAN", "starting_structure": "a calculated one from the Open Quantum Materials Database", "slab": {"atoms": 48, "thickness_A": 19.3, "surface_cell": {"a": 6.82, "b": 7.92, "gamma": 90.0}}}, "values": {"mean_surface_energy_J_per_m2": null, "ionisation_energy_eV": null, "electron_affinity_eV": null}, "ground_state": {"method": "r²SCAN", "program": "dft", "energy_above_hull_meV_per_atom": 3, "magnetic_order": "none"}, "notes_on_the_results": {"notes": ["As cut, the slab seems to have an electric field inside, from a polar cut or from charge that passes between its sides, and it wasn't relaxed. Another termination of this face needn't have one. Such a field tilts a slab's levels, and makes its energy depend on its thickness. So its figures are unreliable, and none is given as a value."], "on_the_method": {"known_error": "None applies, since it gives no value."}}, "run_times": {"this_property": ["The learned potential PET-OMat, first guess at the structure, which DFT may not use (8 atoms): 9 s on 4 vCPUs (AMD EPYC).", "The learned potential PET-OMat, screening and relaxations of candidate slabs, 5 runs (at most 128 atoms): from 41 s (1 face) to 2.6 min (14 faces) on 16 vCPUs, summing to 6.5 min.", "r²SCAN single point, 27 runs: from 13 s (8 atoms, 255 k-points) to 6.5 min (64 atoms, 40 k-points, cell with vacuum) on 16 vCPUs, summing to 56 min.", "r²SCAN single point, 5 runs: from 30 s (8 atoms, 225 k-points) to 48 s (8 atoms, 220 k-points) on 4 vCPUs (AMD EPYC), summing to 3.4 min.", "r²SCAN relaxation in a fixed cell, 6 runs (cell with vacuum): from 53 s (24 atoms, 16 k-points, 6 steps) to 3.5 min (72 atoms, 21 k-points, 5 steps) on 16 vCPUs (AMD EPYC), summing to 12 min.", "HSE06 single point with band energies (8 atoms, 5×5×5 k-mesh, bands at 1 k-point): 38 s on 16 vCPUs (AMD EPYC).", "r²SCAN single point with band energies, 2 runs (8 atoms, bands at 1 k-point): 13 s (5×5×5 k-mesh) and 14 s (128 k-points) on 4 vCPUs (AMD EPYC).", "HSE06 single point, 2 runs (cell with vacuum): 90 s (24 atoms, 9 k-points) and 14 min (48 atoms, 8 k-points) on 16 vCPUs (AMD EPYC).", "Together these used 24 vCPU-hours.", "These runs were for 7 cuts of its faces together."]}}